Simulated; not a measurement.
{"formula": "FeNi3B2", "space_group": "Fmm2", "property": "magnetic moments under pressure", "method": {"name": "r²SCAN, from cells of slightly less and more volume with the shape and atoms relaxed, at 0 K", "program": "dft", "known_error": "In our tests of r²SCAN on three strongly magnetic metals, the net moment's fall with pressure was within 12% of the measured one in two of them, but three times too small in YFe₂, and in 29 crystals whose d ln m/d ln V was 1 or more, another meta-GGA found no magnetic order in half, and typically differed by a factor of two in the rest."}, "notes": ["The remaining notes are on the crystal's structure and ground state.", "r²SCAN puts the magnetic metals Cr, Fe and Co too low in energy beside many of their compounds, so one that has been made can seem unstable, most of all where that element is among its competing phases.", "r²SCAN can give a metal moments that are too large, or that the real one lacks, and can choose the wrong order."], "caution": "The crystal's structure or ground state is in some doubt; see the notes after the results.", "structure": {"cell": {"a": 4.16, "b": 7.195, "c": 7.001}, "sites": [["Fe", "4a", 0, 0, 0], ["Ni", "4a", 0, 0, 0.3314], ["Ni", "8c", 0, 0.1666, 0.6638], ["B", "8b", 0.25, 0.25, 0.4129]], "relaxed_in": "r²SCAN", "starting_structure": "a calculated one from the Open Quantum Materials Database"}, "values": {"log_moment_slope_with_log_volume": 0.99, "hydrostatic_bulk_modulus_GPa": 256}, "ground_state": {"method": "r²SCAN", "program": "dft", "energy_above_hull_meV_per_atom": 49, "magnetic_order": "ferromagnetic", "kind_of_order_is_decided_in_this_method": false}, "notes_on_the_results": {"notes": ["With 2% less and more volume (steps of 0.02 in ln V), and the shape and atoms relaxed, in the same magnetic order, the pressure changes by +5.35 and −4.89 GPa, which is a bulk modulus of 256 GPa. Each 1% of volume changes a by 0.35%, b by 0.38% and c by 0.27%.", "The integral of the spin density's size, which is 0.61 μB per atom, changes by −2.05% when squeezed and by +1.92% when stretched, so d ln m/d ln V is 0.99. The net moment changes by −0.059 and +0.055 μB per formula unit.", "The remaining notes are on the crystal's structure and ground state.", "The magnetic order is undecided, since the lowest states are too close to rank with confidence."]}, "run_times": {"this_property": ["r²SCAN relaxation in a fixed cell, 6 runs (6 atoms, 12×12×12 k-mesh, spin-polarised): from 18 s to 43 s (both of those: 3 steps) on 16 vCPUs, summing to 3.0 min."]}}